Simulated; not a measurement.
{"formula": "C6H16Cl2N2O3", "space_group": "P2_1", "property": "refractive index and optical absorption", "method": {"name": "r²SCAN+rVV10 by independent particles, moved to HSE06's gap, without excitons, local fields, phonons or spin–orbit coupling", "program": "dft", "known_error": "In our tests on three crystals of molecules or rare-gas atoms the refractive index was 6 to 9% too high, partly because their relaxed cells are denser than the measured ones."}, "notes": ["The onsets rest on HSE06's gap, which is too narrow in such crystals, and leave out excitons, which lower a real edge and so take back much of that error, or reverse it. In our two tests, that gap lay 0.3 and 0.4 eV above the measured edge of absorption.", "Coordinates of k are in the reciprocal axes of the conventional cell.", "The remaining notes are on the crystal's structure and ground state.", "In a crystal of molecules, the gap in r²SCAN+rVV10 was typically 35 to 45% narrower than by G₀W₀ in our tests."], "structure": {"cell": {"a": 7.553, "b": 9.053, "c": 7.795, "beta": 112.93}, "sites": [["C", "2a", 0.0434, 0, 0.4243], ["C", "2a", 0.0734, 0.1379, 0.3237], ["C", "2a", 0.1534, 0.0363, 0.6315], ["C", "2a", 0.3296, 0.1164, 0.6291], ["C", "2a", 0.3989, 0.7983, 0.2063], ["C", "2a", 0.4429, 0.2009, 0.8069], ["H", "2a", 0.0184, 0.5821, 0.2423], ["H", "2a", 0.0516, 0.7102, 0.7193], ["H", "2a", 0.1059, 0.1132, 0.2027], ["H", "2a", 0.1042, 0.9015, 0.3876], ["H", "2a", 0.1915, 0.9364, 0.7163], ["H", "2a", 0.1699, 0.8885, 0.0088], ["H", "2a", 0.2152, 0.5568, 0.5949], ["H", "2a", 0.1972, 0.3152, 0.5089], ["H", "2a", 0.2969, 0.7321, 0.242], ["H", "2a", 0.3419, 0.2437, 0.4084], ["H", "2a", 0.343, 0.2674, 0.8452], ["H", "2a", 0.3532, 0.5372, 0.0531], ["H", "2a", 0.4226, 0.039, 0.5953], ["H", "2a", 0.4221, 0.6467, 0.9128], ["H", "2a", 0.4341, 0.0134, 0.9676], ["H", "2a", 0.4624, 0.8812, 0.3159], ["O", "2a", 0.0476, 0.1375, 0.6916], ["O", "2a", 0.1526, 0.4683, 0.6194], ["O", "2a", 0.3052, 0.8679, 0.0304], ["N", "2a", 0.2415, 0.218, 0.4652], ["N", "2a", 0.4689, 0.5918, 0.0399], ["Cl", "2a", 0.1204, 0.4382, 0.0947], ["Cl", "2a", 0.4195, 0.7252, 0.6548]], "relaxed_in": "r²SCAN+rVV10", "starting_structure": "a measured one from the Crystallography Open Database"}, "values": {"refractive_index_at_long_wavelengths": 1.63, "electronic_permittivity": 2.65, "refractive_index_at_589_nm": 1.64, "refractive_index_at_589_nm_by_polarisation": {"along b": 1.63, "nearly perpendicular to the ab plane": 1.63, "at 7° from a": 1.67}, "birefringence_at_long_wavelengths": 0.038, "birefringence_at_589_nm": 0.04, "abbe_number": 64, "onset_of_direct_absorption_at_1_per_μm_eV": 7.13, "onset_above_band_gap_eV": 0.23, "onset_of_direct_absorption_at_10_per_μm_eV": 7.56, "direct_absorption_at_589_nm_per_μm": 0, "efficiency_of_an_ideal_solar_cell_0.5_μm_thick_by_direct_absorption_percent": 0.0}, "ground_state": {"method": "r²SCAN+rVV10", "program": "dft", "energy_above_hull_meV_per_atom": 155, "magnetic_order": "none"}, "notes_on_the_results": {"notes": ["Every transition is moved up by 1.06 eV, which makes the least direct gap 6.99 eV, as in HSE06. The band gap in HSE06 is 6.90 eV, and without phonons nothing is absorbed between the two.", "The transition across r²SCAN+rVV10's least direct gap, at a point near k = (0.1, 0, −0.02), is weak: its Kane energy 2|p|²/m is 0.17 eV, as a mean over polarisations. The first transition at that point whose mean Kane energy is 1 eV or more lies 1.93 eV higher.", "Some polarisation reaches 1 per μm at 7.03 eV, and at 7.36 eV all of them do, a spread of 0.33 eV.", "Up to 14 eV, the mean ε₂, smoothed, has a peak of 3.2 at 12.8 eV.", "The remaining notes are on the crystal's structure and ground state.", "Another structure of this formula, a measured one (COD 2022065) in space group P2_1 too, made of separate Cl and C₆H₁₆O₃N₂ groups whose atoms are bonded differently, lies 34 meV per atom below the crystal."]}, "run_times": {"this_property": ["HSE06 single point with band energies (58 atoms, 12 k-points, bands at 2 k-points): 3.9 min on 16 vCPUs (AMD EPYC).", "r²SCAN+rVV10 single point with independent-particle optics, 2 runs (58 atoms, 45 k-points): 25 s (1 k-point for the optics, 95 empty bands) and 3.7 min (135 empty bands) on 16 vCPUs (AMD EPYC).", "Together these used 2.1 vCPU-hours."]}}